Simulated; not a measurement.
{"formula": "SrPd2Al2", "space_group": "P4/nmm", "property": "Bader charges", "method": {"name": "r²SCAN, with Bader's analysis of the density", "program": "our DFT code", "known_error": "In our tests on over 100 crystals, our DFT code's and VASP's mean charges of an element differed by 0.01 e in the median, and by about 0.3 e at most, in perchlorates, where our DFT code's match a calculation with all the electrons."}, "notes": ["Sites are numbered by element in the order of the structure's list, and are given only where an element's atoms differ by 0.05 e or more.", "A Bader charge is not an oxidation state: in a salt it's usually smaller, and in an alloy it also counts how the atoms share the space.", "Our own script averages the atoms' charges, and gives any maximum of the density on a bond between two like atoms of a non-metal or metalloid to those atoms.", "Electrons between the atoms, as in an electride, count as an atom's unless the density has a maximum there."], "values": {"mean_charges_e": {"Sr": 1.39, "Pd": -2.09, "Al": 1.39}, "charges_of_unlike_sites_e": {"Pd1": -1.68, "Pd2": -2.49, "Al1": 1.33, "Al2": 1.45}, "mean_basin_volumes_Å3": {"Sr": 18.3, "Pd": 30.1, "Al": 10.9}}, "structure": {"origin_choice": 2, "cell": {"a": 4.46, "c": 10.076}, "sites": [["Sr", "2c", 0.25, 0.25, 0.244], ["Pd", "2a", 0.75, 0.25, 0], ["Pd", "2c", 0.25, 0.25, 0.6274], ["Al", "2b", 0.75, 0.25, 0.5], ["Al", "2c", 0.25, 0.25, 0.8825]], "relaxed_in": "r²SCAN", "starting_structure": "a calculated one from the Alexandria database"}, "ground_state": {"method": "r²SCAN", "program": "our DFT code", "energy_above_hull_meV_per_atom": 14, "magnetic_order": "none"}, "run_times": {"this_property": ["Our DFT code, r²SCAN single point with Bader charges (10 atoms, 432 k-points): 22 s on 4 vCPUs (AMD EPYC)."]}}